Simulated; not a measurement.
{"formula": "BaCuTe2O7", "space_group": "Ama2", "property": "a calculation that gave no result", "of": {"calculation": "a vacancy", "settings": {"element": "Ba"}}, "method": {"name": "a vacancy, for the crystal as relaxed in r²SCAN", "program": "dft"}, "notes": ["The remaining notes are on the crystal's structure and ground state.", "r²SCAN can choose the wrong magnetic order, or give one to a crystal that really has none."], "caution": "The crystal's structure or ground state is in some doubt; see the notes after the results.", "structure": {"cell": {"a": 5.492, "b": 15.6, "c": 7.226}, "sites": [["Ba", "4b", 0.25, 0.2094, 0], ["Cu", "4b", 0.25, 0.1317, 0.4908], ["Te", "4b", 0.25, 0.4224, 0.7407], ["Te", "4b", 0.25, 0.4289, 0.2448], ["O", "4a", 0, 0, 0.1331], ["O", "4b", 0.25, 0.3665, 0.4991], ["O", "4b", 0.25, 0.4811, 0.9738], ["O", "8c", 0.0023, 0.3435, 0.8109], ["O", "8c", 0.0073, 0.1449, 0.6879]], "relaxed_in": "r²SCAN", "starting_structure": "a measured one from the Crystallography Open Database"}, "ground_state": {"method": "r²SCAN", "program": "dft", "energy_above_hull_meV_per_atom": 0, "magnetic_order": "antiferromagnetic"}, "notes_on_the_results": {"notes": ["The calculation didn't finish.", "The remaining notes are on the crystal's structure and ground state.", "Without a U, the gap in r²SCAN of a compound with moments on an open d shell can be several times too narrow."]}, "run_times": {"this_calculation": ["The learned potential PET-OMat, relaxations of a supercell with a vacancy (131 atoms, 1 defect position): 4.3 min on 16 vCPUs (AMD EPYC).", "r²SCAN relaxation in a fixed cell, with its SCF unconverged (131 atoms, 4 k-points, spin-polarised, 6 steps): 56 min on 16 vCPUs (AMD EPYC).", "r²SCAN relaxation in a fixed cell, unfinished (131 atoms, 4 k-points, spin-polarised): 5.0 h on 32 vCPUs (AMD EPYC).", "r²SCAN single point (44 atoms, 24 k-points, spin-polarised): 17 s on 16 vCPUs (AMD EPYC).", "r²SCAN single point (44 atoms, 12 k-points, spin-polarised): 16 s on 16 vCPUs (AMD EPYC).", "Together these used 176 vCPU-hours."]}}